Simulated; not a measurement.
{"formula": "VSe", "space_group": "P6_3/mmc", "property": "Bader charges", "method": {"name": "r²SCAN, with Bader's analysis of the density", "program": "our DFT code", "known_error": "In our tests on over 100 crystals, our DFT code's and VASP's mean charges of an element differed by 0.01 e in the median, and by about 0.3 e at most, in perchlorates, where our DFT code's match a calculation with all the electrons."}, "notes": ["A Bader charge is not an oxidation state: in a salt it's usually smaller, and in an alloy it also counts how the atoms share the space.", "Our own script averages the atoms' charges, and gives any maximum of the density on a bond between two like atoms of a non-metal or metalloid to those atoms.", "The remaining notes are on the crystal's structure and ground state.", "A non-collinear magnetic order, of which none was calculated, may be lower.", "r²SCAN can choose the wrong magnetic order, or give one to a crystal that really has none."], "caution": "The crystal's structure or ground state is in some doubt; see the notes after the results.", "values": {"mean_charges_e": {"V": 1.2, "Se": -1.2}, "mean_basin_volumes_Å3": {"V": 11.6, "Se": 25.2}}, "structure": {"cell": {"a": 3.75, "c": 6.048}, "sites": [["V", "2a", 0, 0, 0], ["Se", "2c", "1/3", "2/3", 0.25]], "relaxed_in": "r²SCAN", "starting_structure": "a measured one from the Crystallography Open Database"}, "ground_state": {"method": "r²SCAN", "program": "our DFT code", "energy_above_hull_meV_per_atom": 0, "magnetic_order": "antiferromagnetic"}, "notes_on_the_results": {"notes": ["The remaining notes are on the crystal's structure and ground state.", "Its volume ends 11% larger than in the measured structure from which it began, which is beyond the usual error.", "In its magnetic order, a distortion strains the crystal by up to 0.9% and shifts atoms by up to 0.08 Å, which is averaged out in the structure that is given.", "Without a U, the gap in r²SCAN of a compound with moments on an open d shell can be several times too narrow."]}, "run_times": {"this_property": ["Our DFT code, r²SCAN single point with Bader charges (16 atoms, 216 k-points, spin-polarised): 48 s on 16 vCPUs (AMD EPYC)."]}}